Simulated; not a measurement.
{"formula": "Zr3NiBi", "space_group": "P2_1/m", "property": "orbital make-up of the electronic states", "method": {"name": "r²SCAN, with Löwdin's projections of the states", "program": "our DFT code", "known_error": "In our tests on 61 crystals, our DFT code and VASP agreed within 0.05 eV on a centre and 1 point on a share nine times in ten, but another choice of orbitals often changes a share by 10 to 60% of itself, and typically moves a centre by 0.1 eV, or by 0.3 for an early metal's d and 0.7 for a metal's p."}, "notes": ["Our DFT code projects the states on free atoms' orbitals, made orthogonal by Löwdin's method, and our own script averages over energy, so counts and shares are approximate.", "A shell's centre is the mean energy of the middle 80% of its filled states, over all its element's atoms, and its marks are the means around their 10% and 90% points. Its count includes its share of the bonds, so a formally empty shell has one too.", "Energies are from the Fermi level, and states are counted down to −12 eV, or −17 for Zr 4d, Bi 6s and Bi 6p. A shell may have gaps between its marks, so its centre is a mean and needn't be a level. Weight in a distant band can pull a mark far out, and the centre too.", "Densities of states are of both spins, and are converged to about 5%, except beside narrow peaks and in dips. Those at the Fermi level are averaged over about 0.1 eV, so beside a steep edge they take in its tail.", "The rest of the states lies in shells that aren't named, such as most elements' outer s, or in no orbital, as between the atoms. Most metals' empty p shells aren't projected on, so their neighbours' counts and shares take in part of that weight.", "These states are calculated without spin–orbit coupling, which would split Bi 6p."], "values": {"filled_shells": {"Zr 4d": {"electrons_per_atom": 3.1, "centre_eV": -1.81, "lower_mark_eV": -4.2, "upper_mark_eV": -0.3}, "Ni 3d": {"electrons_per_atom": 8.7, "centre_eV": -2.62, "lower_mark_eV": -3.6, "upper_mark_eV": -1.4}, "Bi 6s": {"electrons_per_atom": 1.6, "centre_eV": -11.73, "lower_mark_eV": -12.1, "upper_mark_eV": -9.9}, "Bi 6p": {"electrons_per_atom": 3.7, "centre_eV": -3.44, "lower_mark_eV": -4.8, "upper_mark_eV": -1.6}}, "states_at_the_fermi_level_per_eV_per_atom": 0.6, "mean_states_per_eV_per_atom_in_ranges_from_the_fermi_level": {"−1.5 to 0 eV": 0.91, "−0.3 to 0 eV": 0.7, "0 to 0.3 eV": 0.73, "0 to 1.5 eV": 0.74}, "shares_at_the_fermi_level_percent": {"Zr 4d": 75, "Ni 3d": 11, "Bi 6p": 4, "Bi 6s": 1, "the rest": 9}, "states_at_the_fermi_level_per_eV_per_atom_of_its_element": {"Zr 4d": 0.76, "Ni 3d": 0.33, "Bi 6s": 0.017, "Bi 6p": 0.12}}, "structure": {"cell": {"a": 7.591, "b": 4.029, "c": 7.796, "beta": 116.66}, "sites": [["Zr", "2e", 0.0388, 0.25, 0.2173], ["Zr", "2e", 0.3207, 0.25, 0.9095], ["Zr", "2e", 0.6782, 0.25, 0.4136], ["Ni", "2e", 0.076, 0.25, 0.5778], ["Bi", "2e", 0.671, 0.25, 0.8022]], "relaxed_in": "r²SCAN", "starting_structure": "a calculated one from the Alexandria database"}, "ground_state": {"method": "r²SCAN", "program": "our DFT code", "energy_above_hull_meV_per_atom": 54, "magnetic_order": "none"}, "notes_on_the_results": {"notes": ["Within 1.5 eV of the Fermi level the density of states, per eV and atom and averaged over about 0.1 eV, is highest (1.15) at −0.75 eV. Within 1.5 eV of the Fermi level it is lowest (0.42) at +1.15 eV."]}, "run_times": {"this_property": ["Our DFT code, r²SCAN single point with density of states (10 atoms, 270 k-points, 1,600-point k-mesh for the density of states): 50 s on 16 vCPUs (AMD EPYC)."]}}